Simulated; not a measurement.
{"formula": "AsSe2", "space_group": "P2_1", "property": "spin–orbit splittings at the band edges", "method": {"name": "r²SCAN with spin–orbit coupling", "program": "dft", "known_error": "In our tests on 11 semiconductors with no atom heavier than tellurium, r²SCAN's split-off energies were typically 5% under the measured ones (in Carrier and Wei, arXiv:cond-mat/0403409), while its gaps are usually too narrow, and its spin splittings have had only one test against measurement (Sakano et al., arXiv:1205.3005)."}, "notes": ["The bands, and so the gap, were made self-consistent with spin–orbit coupling, with no atom moved.", "Coordinates of k are in the reciprocal axes of the conventional cell."], "caution": "The crystal's structure or ground state is in some doubt; see the notes after the results.", "values": {"r²SCAN_gap_without_the_coupling_eV": 0.91, "r²SCAN_gap_with_the_coupling_eV": 0.88, "valence_top_at": "near k = (0.19, 0, 0)", "conduction_bottom_at": "Γ", "valence_spin_splitting_meV": 7, "conduction_spin_splitting_meV": 0, "conduction_spin_splitting_coefficient_α_eV_Å": "under 0.05"}, "structure": {"cell": {"a": 7.496, "b": 10.446, "c": 8.162, "beta": 105.75}, "sites": [["As", "2a", 0.0426, 0, 0.3789], ["As", "2a", 0.095, 0.5075, 0.1567], ["As", "2a", 0.2585, 0.2829, 0.9312], ["As", "2a", 0.3868, 0.289, 0.467], ["Se", "2a", 0.0313, 0.2785, 0.6492], ["Se", "2a", 0.0398, 0.2822, 0.1138], ["Se", "2a", 0.2492, 0.9843, 0.6697], ["Se", "2a", 0.2745, 0.0099, 0.2117], ["Se", "2a", 0.3049, 0.5083, 0.9693], ["Se", "2a", 0.3093, 0.5104, 0.4421], ["Se", "2a", 0.3841, 0.7805, 0.6996], ["Se", "2a", 0.4113, 0.8057, 0.24]], "relaxed_in": "r²SCAN+rVV10", "starting_structure": "a guess, made by putting other elements into another crystal's structure, and relaxing or resizing it with learned potentials"}, "ground_state": {"method": "r²SCAN+rVV10", "program": "dft", "energy_above_hull_meV_per_atom": 21, "magnetic_order": "none"}, "notes_on_the_results": {"notes": ["Without the coupling, neither edge is a threefold level that lies clear of the other bands, so no split-off energy is given.", "Spins at the valence edge: the band's two branches lie 7.4 meV apart. The edge lies 0.163 Å⁻¹ from Γ, where time reversal makes them meet, and 66 meV higher than the band there. That is more than the splitting, so the edge has been moved by something else, and no linear coefficient describes it. Close to Γ the band's branches part by 2αk, with α of 0.13 eV Å roughly along [1 0 −3], 0.05 roughly along [3 0 1], and next to nothing at right angles to both, which doesn't count as the edge's.", "Spins at the conduction edge: the band's two branches lie within 1 meV of each other. Near Γ they have no splitting that is linear in k, or one with a coefficient under 0.05 eV Å. The fit gives about 0.029, which is too small to be resolved here.", "The remaining notes are on the crystal's structure and ground state.", "Another structure of this formula, one from Alexandria in space group C2, whose strongest bonds, judged by their lengths, form layers, lies 6 meV per atom below the crystal.", "At its size, the gap in r²SCAN+rVV10 is typically 20 to 40% too narrow, by our tests, and can be under half the real one."]}, "run_times": {"this_property": ["r²SCAN single point (24 atoms, 20 k-points): 29 s on 4 vCPUs (AMD EPYC).", "r²SCAN single point (24 atoms, 72 k-points): 30 s on 16 vCPUs (AMD EPYC).", "r²SCAN single point with band energies, 2 runs (24 atoms, 40 k-points): 54 s (bands at 52 k-points) and 63 s (bands at 94 k-points) on 16 vCPUs (AMD EPYC).", "r²SCAN+SOC single point with band energies (24 atoms, 36 k-points, with a search for the band edges over many further k-points): 5.1 min on 16 vCPUs (AMD EPYC).", "Together these used 2.0 vCPU-hours."]}}